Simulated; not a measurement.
{"material": "amorphous SiO₂/largely crystalline HfO₂ with an oxide layer of 50% Ge and 50% Pm", "family": "dipole layers between amorphous silica and largely crystalline hafnia", "design": {"dopant": "Pm", "codopant": "Ge", "share": 50}, "added_cations_1e14_per_cm2": {"Ge": 3.63, "Pm": 3.63}, "method": "Learned potentials made this structure. NEP89 quenched the two films, and PET-MAD relaxed them, and then, with every mass set to 25 u, melted the middle of the stack at 5000 K, held it at 3200 K for 4.5 ps, cooled it to 1400 K in 9 ps and then to 100 K, and relaxed it. r²SCAN in our DFT code at 500 eV (PAW, Γ point, dipole correction) then relaxed it for up to 12 steps, towards 0.12 eV/Å. Atoms tagged 0 stayed where the potentials put them, and those tagged 2 moved as one body. The undoped stacks' and crystalline oxides' values were calculated beforehand in our DFT code, with the same PAW files. A threshold shift is the vacuum step of a blank, which is the same stack with a layer of HfO₂, less this stack's. The learned potential is poor for open 4f shells, so it melted La in place of Pm, and only the DFT relaxation tells the two apart. There Pm is trivalent, with its 4f electrons held in the core, so their levels are left out of the gap.", "check_against_measurements": "This method missed its check: for six elements, differences between mean shifts were 0.32 V off, where 0.25 was allowed and predicting no change gives 0.44. That supports a large change's direction, and not its size. The other quantities are unchecked. No measured shift was compared for Ge. No measured shift was compared for Pm.", "limits": "There is no silicon channel, gate metal or fixed charge, and the layer was put at the interface by hand. The potentials have no explicit long-range electrostatics. PET-MAD's energies favour large dipoles more than r²SCAN's do, so it probably exaggerates differences between layers. The slab's free faces can set its gap. The melt's height is fixed by an assumed volume for each oxide, which the added thickness mostly repeats.", "note": "This is one small glass. Its step scatters from glass to glass by 0.6 to 1.2 V, depending on the layer, so only the mean of many is a prediction. A state's shares are as our DFT code divides it among the atoms, and another division would give other shares.", "caution": "Some of these results are doubtful; see the notes after them.", "zero_of_the_shifts": "The blank only adds HfO₂ to HfO₂, which should shift nothing, yet its vacuum step lies 0.26 ± 0.05 V from that of the stack with no layer, for an unknown cause. So the zero of these shifts is unsure by about that much, and those from the blank were mostly more negative than the measured ones. This layer's mean shift is negative from the blank and positive from the stack with no layer, so the calculation doesn't show which way it moves a threshold.", "threshold_shift_of_all_cells_V": {"mean": -0.233, "standard_error": 0.072, "cells": 126, "mean_from_the_stack_with_no_layer": 0.036}, "r2SCAN": {"vacuum_step_hafnia_less_silica_eV": -0.666, "slab_gap_eV": 3.628, "highest_filled_state_shares": {"O": 0.94, "Si": 0.0, "Hf": 0.06, "Ge": 0.0, "Pm": 0.0}, "lowest_empty_state_shares": {"O": 0.51, "Si": 0.02, "Hf": 0.24, "Ge": 0.1, "Pm": 0.13}, "threshold_shift_V": -1.195, "largest_force_left_eV_per_angstrom": 0.09, "dopants": {"Ge": {"effective_coordination_number": 4.37, "oxygen_bond_angstrom": 1.795, "share_of_its_oxygens_on_Si": 0.31, "share_of_its_oxygens_on_Hf": 0.56}, "Pm": {"effective_coordination_number": 4.83, "oxygen_bond_angstrom": 2.348, "share_of_its_oxygens_on_Si": 0.29, "share_of_its_oxygens_on_Hf": 0.62}}, "Si_O_Si_bridges": 43, "oxygens_on_one_Si": 10, "O_O_bonds": 0}, "structure_from_the_learned_potentials": {"cell_angstrom": [10.5, 10.5, 29.0], "elements": "O O O O Si O Si O O O O O Si O O Si Si Si O Si Si O O O Si O Si O O Si O O O Si O O O O O Si Si O O Si O O O O O Si Si O O O O O O Si Si O Si O O O Si Si O O Si O O Si O Hf Hf O O O O O O O O O O O O Hf O O Hf Hf O O O Hf Hf O O Hf O Hf Hf O Hf Hf Hf Hf O O Hf O Hf O O O O O O O O O O Hf O O O O Hf Hf Hf Hf O O O O Hf O Hf O O Hf O O O O O Ge Ge O O O Pm O O O Pm O O O Pm Pm Ge O Ge O", "tags": "0100111100100001010001101111000100100000111011001000101111110001101011012121122222111221122212221112111211211122221211112111212221121222222121111111111111111111111111", "positions_angstrom": [[7.958, 3.794, 7.706], [6.074, 8.48, 10.13], [5.118, 6.359, 5.406], [9.864, 5.05, 6.155], [2.92, 9.632, 9.66], [0.96, 2.845, 9.92], [3.792, 5.049, 10.586], [1.845, 9.899, 14.772], [9.252, 0.925, 7.857], [0.346, 1.408, 5.724], [5.098, 6.008, 10.311], [6.62, 9.999, 7.72], [1.799, 3.466, 8.668], [5.679, 4.941, 7.495], [5.818, 0.955, 5.547], [8.872, 6.508, 12.138], [1.825, 1.175, 6.402], [4.987, 8.171, 14.426], [1.164, 7.209, 6.613], [4.845, 2.131, 6.098], [5.746, 4.946, 5.862], [6.343, 3.572, 9.787], [5.949, 1.611, 11.55], [1.703, 10.051, 6.408], [1.018, 1.34, 10.592], [4.38, 3.866, 11.591], [6.431, 6.92, 10.456], [9.877, 2.447, 18.025], [5.318, 7.782, 7.736], [0.31, 5.913, 7.187], [3.46, 8.271, 6.061], [2.908, 5.265, 14.312], [8.858, 8.914, 8.886], [5.643, 9.071, 8.669], [2.918, 8.662, 10.976], [2.117, 8.838, 8.486], [7.311, 4.863, 5.397], [4.976, 3.59, 5.346], [1.847, 2.175, 7.69], [2.095, 8.552, 6.888], [8.975, 7.356, 9.321], [7.233, 6.742, 11.892], [7.782, 0.402, 10.164], [9.296, 1.217, 6.228], [6.696, 3.972, 12.437], [3.149, 4.194, 9.364], [4.357, 10.012, 8.987], [9.771, 6.56, 8.212], [7.542, 6.576, 9.331], [6.4, 3.652, 8.179], [5.002, 7.804, 6.136], [8.697, 2.614, 5.652], [9.588, 7.183, 10.83], [8.28, 0.032, 5.678], [10.335, 0.34, 10.106], [7.517, 10.345, 12.833], [2.803, 6.043, 11.428], [9.04, 0.017, 9.203], [7.46, 0.945, 11.656], [1.57, 7.593, 13.137], [6.719, 10.214, 6.083], [3.318, 1.574, 5.824], [5.481, 2.404, 7.608], [8.484, 2.154, 12.0], [7.29, 10.143, 14.448], [8.514, 4.124, 6.21], [2.356, 0.576, 10.065], [6.064, 8.851, 5.458], [5.861, 3.2, 11.28], [4.258, 7.713, 13.015], [1.253, 4.799, 7.919], [2.869, 7.543, 12.147], [6.186, 2.474, 21.831], [8.774, 9.574, 19.531], [7.65, 2.472, 23.223], [10.192, 4.422, 16.404], [9.852, 2.826, 14.061], [0.932, 5.974, 21.834], [0.933, 9.479, 21.83], [0.935, 2.478, 21.84], [8.908, 9.488, 21.633], [3.697, 7.728, 23.589], [7.43, 2.958, 17.407], [4.663, 9.296, 17.854], [2.095, 2.596, 17.515], [6.503, 4.22, 23.653], [3.66, 9.489, 21.634], [0.611, 1.128, 14.064], [3.835, 0.768, 16.218], [3.695, 4.226, 23.6], [5.073, 7.723, 22.124], [7.655, 5.971, 23.222], [7.238, 4.061, 19.762], [1.258, 7.727, 23.642], [8.911, 2.475, 21.641], [5.067, 0.725, 22.123], [8.966, 2.741, 16.041], [10.429, 1.197, 16.047], [7.866, 4.158, 14.725], [10.317, 0.727, 22.125], [4.746, 0.691, 20.007], [5.719, 7.576, 18.213], [3.503, 9.622, 19.518], [6.508, 7.722, 23.649], [3.188, 5.893, 19.585], [3.511, 2.444, 19.556], [7.655, 9.476, 23.219], [0.603, 0.779, 18.05], [7.64, 0.808, 19.262], [2.354, 7.878, 19.518], [2.405, 5.974, 23.219], [6.182, 9.474, 21.834], [2.404, 2.476, 23.228], [8.942, 4.226, 23.596], [4.429, 5.903, 18.049], [1.251, 0.724, 23.652], [6.906, 6.024, 17.51], [5.672, 9.647, 14.45], [8.0, 8.945, 15.24], [2.081, 2.46, 14.694], [8.942, 0.724, 23.598], [10.119, 7.932, 19.823], [10.135, 0.715, 19.928], [6.003, 4.299, 18.297], [6.5, 0.725, 23.648], [7.492, 1.038, 15.305], [3.693, 0.727, 23.596], [1.254, 4.228, 23.654], [10.32, 7.727, 22.121], [8.533, 2.635, 19.596], [0.795, 7.92, 18.212], [10.319, 4.224, 22.128], [7.35, 8.667, 18.461], [8.91, 5.977, 21.637], [8.947, 7.728, 23.59], [3.662, 5.972, 21.637], [2.404, 9.479, 23.218], [3.66, 2.479, 21.642], [5.067, 4.221, 22.128], [10.077, 4.084, 19.919], [6.184, 5.97, 21.837], [0.662, 4.132, 18.276], [4.89, 7.714, 19.996], [10.004, 9.592, 17.892], [1.074, 1.499, 12.172], [0.343, 7.586, 15.801], [9.276, 4.904, 12.254], [0.529, 8.528, 14.294], [3.032, 9.709, 16.07], [2.028, 9.547, 17.526], [5.966, 6.961, 14.852], [4.574, 3.4, 15.79], [6.18, 0.758, 17.445], [1.372, 6.004, 18.108], [9.452, 7.052, 13.55], [2.258, 0.763, 19.371], [0.871, 5.021, 14.274], [2.232, 4.092, 19.615], [4.682, 4.289, 20.01], [10.175, 9.866, 13.628], [5.047, 4.854, 14.138], [8.273, 6.796, 15.701], [8.401, 3.572, 13.085], [3.816, 8.238, 15.582], [3.167, 2.446, 16.044], [4.869, 2.554, 18.145]]}, "structure_after_r2SCAN": {"cell_angstrom": [10.5, 10.5, 29.0], "elements": "O O O O Si O Si O O O O O Si O O Si Si Si O Si Si O O O Si O Si O O Si O O O Si O O O O O Si Si O O Si O O O O O Si Si O O O O O O Si Si O Si O O O Si Si O O Si O O Si O Hf Hf O O O O O O O O O O O O Hf O O Hf Hf O O O Hf Hf O O Hf O Hf Hf O Hf Hf Hf Hf O O Hf O Hf O O O O O O O O O O Hf O O O O Hf Hf Hf Hf O O O O Hf O Hf O O Hf O O O O O Ge Ge O O O Pm O O O Pm O O O Pm Pm Ge O Ge O", "tags": "0100111100100001010001101111000100100000111011001000101111110001101011012121122222111221122212221112111211211122221211112111212221121222222121111111111111111111111111", "positions_angstrom": [[7.958, 3.794, 7.706], [6.07, 8.48, 10.125], [5.118, 6.359, 5.406], [9.864, 5.05, 6.155], [2.911, 9.657, 9.643], [0.91, 2.873, 9.88], [3.753, 5.074, 10.504], [1.886, 10.005, 14.669], [9.252, 0.925, 7.857], [0.346, 1.408, 5.724], [5.077, 6.006, 10.261], [6.62, 9.999, 7.72], [1.799, 3.466, 8.668], [5.679, 4.941, 7.495], [5.818, 0.955, 5.547], [8.835, 6.42, 12.038], [1.825, 1.175, 6.402], [4.907, 8.136, 14.288], [1.164, 7.209, 6.613], [4.845, 2.131, 6.098], [5.746, 4.946, 5.862], [6.312, 3.58, 9.776], [5.821, 1.588, 11.467], [1.703, 10.051, 6.408], [0.985, 1.356, 10.518], [4.285, 3.894, 11.537], [6.409, 6.912, 10.418], [9.8, 2.605, 17.737], [5.318, 7.782, 7.736], [0.31, 5.913, 7.187], [3.46, 8.271, 6.061], [2.787, 5.301, 13.983], [8.858, 8.914, 8.886], [5.643, 9.071, 8.669], [2.901, 8.728, 10.971], [2.117, 8.838, 8.486], [7.311, 4.863, 5.397], [4.976, 3.59, 5.346], [1.847, 2.175, 7.69], [2.095, 8.552, 6.888], [8.96, 7.358, 9.303], [7.198, 6.707, 11.85], [7.698, 0.396, 10.08], [9.296, 1.217, 6.228], [6.563, 3.958, 12.395], [3.173, 4.167, 9.292], [4.357, 10.012, 8.987], [9.771, 6.56, 8.212], [7.524, 6.583, 9.292], [6.4, 3.652, 8.179], [5.002, 7.804, 6.136], [8.697, 2.614, 5.652], [9.568, 7.188, 10.804], [8.28, 0.032, 5.678], [10.283, 0.354, 10.108], [7.433, 10.338, 12.729], [2.714, 6.094, 11.23], [9.004, 0.017, 9.193], [7.341, 0.935, 11.564], [1.535, 7.641, 13.042], [6.719, 10.214, 6.083], [3.318, 1.574, 5.824], [5.481, 2.404, 7.608], [8.354, 2.152, 11.872], [7.207, 10.102, 14.339], [8.514, 4.124, 6.21], [2.316, 0.607, 9.965], [6.064, 8.851, 5.458], [5.751, 3.181, 11.233], [4.264, 7.593, 12.863], [1.253, 4.799, 7.919], [2.822, 7.53, 12.059], [6.004, 2.62, 21.471], [8.599, 9.718, 19.178], [7.469, 2.618, 22.864], [10.104, 4.576, 16.093], [9.774, 2.87, 13.859], [0.751, 6.121, 21.474], [0.752, 9.625, 21.471], [0.754, 2.624, 21.481], [8.727, 9.634, 21.273], [3.515, 7.874, 23.23], [7.334, 3.085, 17.164], [4.437, 9.472, 17.41], [2.05, 2.747, 17.258], [6.321, 4.366, 23.293], [3.478, 9.635, 21.275], [0.565, 1.164, 13.928], [3.83, 0.931, 15.94], [3.514, 4.372, 23.241], [4.891, 7.869, 21.764], [7.474, 6.117, 22.863], [7.07, 4.221, 19.482], [1.076, 7.873, 23.283], [8.73, 2.621, 21.282], [4.885, 0.871, 21.763], [8.874, 2.841, 15.825], [10.297, 1.277, 15.824], [7.818, 4.245, 14.551], [10.135, 0.874, 21.766], [4.612, 0.802, 19.624], [5.58, 7.715, 17.792], [3.319, 9.765, 19.198], [6.327, 7.868, 23.289], [3.046, 6.05, 19.221], [3.37, 2.598, 19.205], [7.474, 9.622, 22.86], [0.472, 0.893, 17.79], [7.509, 0.984, 18.984], [2.191, 8.02, 19.241], [2.224, 6.121, 22.86], [6.001, 9.62, 21.474], [2.222, 2.622, 22.868], [8.761, 4.372, 23.237], [4.309, 6.042, 17.676], [1.07, 0.87, 23.292], [6.872, 6.194, 17.318], [5.589, 9.606, 14.332], [7.958, 8.871, 15.012], [1.964, 2.585, 14.514], [8.761, 0.87, 23.238], [9.898, 8.045, 19.47], [9.976, 0.835, 19.603], [5.877, 4.452, 17.992], [6.318, 0.871, 23.289], [7.362, 0.987, 15.217], [3.512, 0.874, 23.237], [1.073, 4.374, 23.295], [10.139, 7.873, 21.761], [8.377, 2.822, 19.251], [0.65, 8.052, 17.906], [10.138, 4.37, 21.769], [7.073, 8.992, 18.086], [8.728, 6.123, 21.277], [8.766, 7.874, 23.23], [3.481, 6.118, 21.277], [2.222, 9.625, 22.858], [3.478, 2.626, 21.282], [4.886, 4.367, 21.768], [9.91, 4.271, 19.578], [6.002, 6.116, 21.478], [0.566, 4.285, 17.994], [4.754, 7.884, 19.583], [9.861, 9.734, 17.582], [1.094, 1.551, 12.078], [0.284, 7.713, 15.699], [9.187, 4.812, 11.965], [0.658, 8.653, 14.249], [3.136, 9.796, 15.982], [1.912, 9.701, 17.306], [5.879, 6.94, 14.779], [4.519, 3.57, 15.518], [6.057, 0.887, 17.264], [1.291, 6.142, 17.837], [9.437, 6.786, 13.48], [2.107, 0.921, 19.116], [0.734, 4.959, 14.011], [2.089, 4.238, 19.341], [4.526, 4.449, 19.645], [10.195, 9.865, 13.494], [4.902, 4.98, 13.902], [8.214, 6.75, 15.463], [8.303, 3.587, 12.92], [3.668, 8.232, 15.348], [3.135, 2.582, 15.796], [4.774, 2.689, 17.836]]}, "notes_on_the_results": {"known_limit": "Where our DFT code holds a lanthanide's 4f shell in the core, it uses pslibrary's PAW files with an added f projector. That projector was set by agreement with VASP, so a repeat in VASP isn't wholly independent. "}, "run_times": ["melt and quench of 2 cells with the learned potential PET-MAD, 64 runs (166 atoms): 2,229 to 7,440 s each on 4 vCPUs (AMD EPYC, Intel Xeon).", "r²SCAN relaxation in our DFT code, 127 runs (166 atoms): 146 to 2,264 s each on 16 vCPUs (AMD EPYC, Intel Xeon).", "HSE06 single point in our DFT code, 4 runs (166 atoms): 524 to 1,050 s each on 16 vCPUs (AMD EPYC, Intel Xeon)."]}